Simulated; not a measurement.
{"material": "Mg(0001) on Ta-ended Ta₂B(001) (CuAl₂ structure)", "family": "metal films on borides", "design": {"metal": "Mg(0001)", "substrate": "Ta2B(001):Ta"}, "interface": "Mg(0001) on Ta-ended Ta₂B(001) (CuAl₂ structure)", "metal_structure": "hcp", "model": "A clean film on a clean face, at 0 K. It is strained to a common cell with at least six of its atoms to a layer, and never to a smaller one or a multiple of that, even where the two lattices match, so it usually meets the face at many different sites. The work of adhesion is the work to part them, or twice the metal's surface energy if that is less. The contact angle follows from it by the Young–Dupré equation.", "method": "r²SCAN+rVV10 with PAW at 450 eV, in the DFT code. The learned potential PET-MAD searched for the face's reconstruction and the film's placing, and DFT relaxed the lowest that it found, with the ceramic's lower half held and the film's outer layers rigid. There is no dipole correction. Each material's crystal and surface energy, and an insulator's band edges, were calculated once beforehand, and aren't among this design's timed runs.", "check_against_measurements": {"summary": "The work of adhesion was compared with published wetting, mostly read at second hand (Samsonov 1973, Passerone 2006 and 2007, and others). Nearly all is of liquid drops, whose works were divided by 0.78, the median ratio of the liquids' measured tensions to the calculated surface energies. On 18 pairs, changes were 1.21 J/m² off, against 1.36 for predicting none. All 18 were calculated to wet fully, though 13 were measured at over 90°, perhaps on oxidised faces. Each value is then twice the metal's surface energy, whatever the substrate. With one disputed pair, Cu on TiB₂, the method is no better than predicting no change. The height is unchecked. Those pairs are all on TiB₂, ZrB₂ and HfB₂, so the other borides are unchecked, as are films of Sb, Bi and compounds.", "properties": {"work of adhesion": {"bar": "missed, with an error in a change of 1.21 J/m² where at most 0.45 was allowed, and 55% of signs right where 80% were needed", "least_change_taken_as_resolved": "1.3 J/m²"}}}, "known_limit": "The work to part is the strained film's, while the metal's surface energy is the unstrained one. The contact angle, the cap on the work of adhesion and any interface energy therefore mix the two, and may be biased where the strain changes the film's area by over 5%, as it does in this cell. The size of that bias wasn't calculated.", "warnings": ["This face's ending names its highest atoms, or an ionic crystal's highest cation, which needn't make up its whole outer plane."], "work_of_adhesion_J_per_m2": 1.33, "work_to_part_J_per_m2": 2.64, "work_to_part_before_sides_relax_J_per_m2": 2.73, "work_to_part_by_PET_MAD_J_per_m2": 2.35, "given_back_as_sides_relax_J_per_m2": {"film": 0.04, "ceramic": 0.06}, "contact_angle_degrees": 0, "metal_surface_energy_J_per_m2": 0.66, "ceramic_surface_energy_mean_of_both_faces_J_per_m2": 3.34, "first_layer_above_highest_ceramic_atom_angstrom": 2.54, "first_layer_to_nearest_ceramic_atom": {"Mg–Ta": {"least_angstrom": 2.93, "mean_angstrom": 2.99, "film_atoms": 14, "film_atoms_near_the_least": 14, "near_means_within_angstrom": 0.35}, "Mg–B": {"least_angstrom": 3.72, "mean_angstrom": 4.08, "film_atoms": 14, "film_atoms_near_the_least": 8, "near_means_within_angstrom": 0.35}}, "in_the_top_angstrom_of_a_cell_of_the_bare_face": "4 Ta", "area_angstrom2": 133.4, "film_principal_strains": [0.0473, 0.0365], "angle_as_laid_between_film_shortest_in_plane_bond_and_face_shortest_repeat_degrees": 0.0, "k_mesh": [5, 1, 1], "crystals": ["Ta₂B is indexed in I4/mcm, with a = 5.775 Å, c = 4.853 Å, as DFT relaxed it. It started from the Crystallography Open Database's entry 1511330, which PET-MAD relaxed first."], "structure_relaxed_by_PET_MAD": {"cell_angstrom": [[5.775, 0.0, 0.0], [0.0, 23.101, 0.0], [0.0, 0.0, 29.16]], "elements": ["Ta", "Ta", "Ta", "Ta", "Ta", "Ta", "Ta", "Ta", "Ta", "Ta", "Ta", "Ta", "Ta", "Ta", "Ta", "Ta", "B", "B", "B", "B", "B", "B", "B", "B", "Ta", "Ta", "Ta", "Ta", "Ta", "Ta", "Ta", "Ta", "Ta", "Ta", "Ta", "Ta", "Ta", "Ta", "Ta", "Ta", "B", "B", "B", "B", "B", "B", "B", "B", "Ta", "Ta", "Ta", "Ta", "Ta", "Ta", "Ta", "Ta", "Ta", "Ta", "Ta", "Ta", "Ta", "Ta", "Ta", "Ta", "B", "B", "B", "B", "B", "B", "B", "B", "Ta", "Ta", "Ta", "Ta", "Ta", "Ta", "Ta", "Ta", "Ta", "Ta", "Ta", "Ta", "Ta", "Ta", "Ta", "Ta", "B", "B", "B", "B", "B", "B", "B", "B", "Mg", "Mg", "Mg", "Mg", "Mg", "Mg", "Mg", "Mg", "Mg", "Mg", "Mg", "Mg", "Mg", "Mg", "Mg", "Mg", "Mg", "Mg", "Mg", "Mg", "Mg", "Mg", "Mg", "Mg", "Mg", "Mg", "Mg", "Mg", "Mg", "Mg", "Mg", "Mg", "Mg", "Mg", "Mg", "Mg", "Mg", "Mg", "Mg", "Mg", "Mg", "Mg", "Mg", "Mg", "Mg", "Mg", "Mg", "Mg", "Mg", "Mg", "Mg", "Mg", "Mg", "Mg", "Mg", "Mg"], "positions_angstrom": [[4.773, 21.111, 13.444], [4.826, 3.881, 13.442], [4.669, 9.667, 13.497], [4.666, 15.423, 13.463], [1.095, 19.247, 13.452], [1.109, 1.876, 13.506], [0.956, 7.661, 13.447], [0.98, 13.536, 13.452], [1.967, 22.143, 13.444], [1.852, 4.855, 13.421], [1.764, 10.529, 13.504], [1.851, 16.319, 13.463], [3.903, 18.339, 13.456], [4.005, 1.029, 13.508], [3.938, 6.701, 13.431], [3.821, 12.494, 13.454], [2.91, 20.216, 12.162], [2.922, 2.899, 12.265], [2.855, 8.646, 12.267], [2.86, 14.429, 12.188], [0.041, 23.085, 12.275], [0.002, 5.774, 12.138], [-0.04, 11.56, 12.262], [-0.004, 17.327, 12.276], [1.916, 18.292, 11.015], [1.936, 0.979, 11.034], [1.923, 6.753, 11.013], [1.894, 12.514, 11.03], [4.822, 19.235, 11.014], [4.823, 1.906, 11.032], [4.791, 7.703, 11.014], [4.791, 13.463, 11.025], [3.88, 22.14, 11.026], [3.854, 4.796, 11.012], [3.837, 10.571, 11.033], [3.854, 16.355, 11.018], [0.978, 21.19, 11.023], [0.984, 3.844, 11.015], [0.952, 9.642, 11.031], [0.95, 15.416, 11.019], [0.017, 0.003, 9.844], [0.002, 5.774, 9.895], [-0.017, 11.546, 9.851], [-0.002, 17.323, 9.826], [2.898, 20.215, 9.889], [2.901, 2.878, 9.841], [2.875, 8.669, 9.837], [2.874, 14.435, 9.879], [4.812, 21.176, 8.572], [4.812, 3.85, 8.572], [4.812, 9.626, 8.572], [4.812, 15.401, 8.572], [0.963, 19.25, 8.572], [0.963, 1.925, 8.572], [0.963, 7.7, 8.572], [0.963, 13.475, 8.572], [1.925, 22.138, 8.572], [1.925, 4.812, 8.572], [1.925, 10.588, 8.572], [1.925, 16.363, 8.572], [3.85, 18.288, 8.572], [3.85, 0.963, 8.572], [3.85, 6.738, 8.572], [3.85, 12.513, 8.572], [2.888, 20.214, 7.351], [2.888, 2.888, 7.351], [2.888, 8.663, 7.351], [2.888, 14.438, 7.351], [5.775, -0.0, 7.35], [5.775, 5.775, 7.35], [5.775, 11.55, 7.35], [5.775, 17.325, 7.35], [1.92, 18.293, 6.147], [1.92, 0.968, 6.147], [1.92, 6.743, 6.147], [1.92, 12.518, 6.147], [4.807, 19.246, 6.148], [4.807, 1.92, 6.148], [4.807, 7.695, 6.148], [4.807, 13.47, 6.148], [3.855, 22.133, 6.148], [3.855, 4.808, 6.148], [3.855, 10.583, 6.148], [3.855, 16.358, 6.148], [0.967, 21.18, 6.148], [0.967, 3.854, 6.148], [0.967, 9.63, 6.148], [0.967, 15.405, 6.148], [5.775, 23.1, 5.5], [5.775, 5.774, 5.5], [5.775, 11.55, 5.5], [5.775, 17.325, 5.5], [2.887, 20.213, 5.5], [2.887, 2.888, 5.5], [2.887, 8.663, 5.5], [2.887, 14.438, 5.5], [5.632, 2.518, 16.061], [8.459, 0.654, 16.074], [5.794, 5.75, 15.872], [8.703, 3.896, 15.972], [5.875, 8.945, 16.057], [8.576, 7.548, 15.999], [5.848, 12.121, 15.918], [8.876, 10.835, 16.077], [5.984, 15.5, 16.064], [8.761, 14.107, 15.9], [5.569, 19.022, 16.054], [8.681, 17.299, 16.042], [5.734, 22.468, 15.909], [8.589, 20.471, 15.891], [6.77, 4.102, 18.533], [9.619, 2.398, 18.576], [6.783, 7.343, 18.56], [9.674, 5.722, 18.488], [6.829, 10.649, 18.55], [9.698, 9.038, 18.566], [6.868, 13.919, 18.542], [9.76, 12.391, 18.552], [6.764, 17.297, 18.553], [9.693, 15.643, 18.541], [6.761, 20.628, 18.51], [9.612, 18.942, 18.576], [6.717, 0.803, 18.579], [9.651, 22.186, 18.521], [5.808, 2.431, 21.097], [8.695, 0.781, 21.097], [5.808, 5.731, 21.097], [8.695, 4.081, 21.097], [5.808, 9.031, 21.097], [8.695, 7.381, 21.097], [5.808, 12.331, 21.097], [8.695, 10.681, 21.097], [5.808, 15.631, 21.097], [8.695, 13.981, 21.097], [5.808, 18.932, 21.097], [8.695, 17.282, 21.097], [5.808, 22.232, 21.097], [8.695, 20.582, 21.097], [6.77, 4.081, 23.66], [9.658, 2.431, 23.66], [6.77, 7.381, 23.66], [9.658, 5.731, 23.66], [6.77, 10.681, 23.66], [9.658, 9.031, 23.66], [6.77, 13.981, 23.66], [9.658, 12.331, 23.66], [6.77, 17.282, 23.66], [9.658, 15.631, 23.66], [6.77, 20.582, 23.66], [9.658, 18.932, 23.66], [6.77, 0.781, 23.66], [9.658, 22.232, 23.66]]}, "structure_relaxed_by_DFT": {"cell_angstrom": [[5.775, 0.0, 0.0], [0.0, 23.101, 0.0], [0.0, 0.0, 29.16]], "elements": ["Ta", "Ta", "Ta", "Ta", "Ta", "Ta", "Ta", "Ta", "Ta", "Ta", "Ta", "Ta", "Ta", "Ta", "Ta", "Ta", "B", "B", "B", "B", "B", "B", "B", "B", "Ta", "Ta", "Ta", "Ta", "Ta", "Ta", "Ta", "Ta", "Ta", "Ta", "Ta", "Ta", "Ta", "Ta", "Ta", "Ta", "B", "B", "B", "B", "B", "B", "B", "B", "Ta", "Ta", "Ta", "Ta", "Ta", "Ta", "Ta", "Ta", "Ta", "Ta", "Ta", "Ta", "Ta", "Ta", "Ta", "Ta", "B", "B", "B", "B", "B", "B", "B", "B", "Ta", "Ta", "Ta", "Ta", "Ta", "Ta", "Ta", "Ta", "Ta", "Ta", "Ta", "Ta", "Ta", "Ta", "Ta", "Ta", "B", "B", "B", "B", "B", "B", "B", "B", "Mg", "Mg", "Mg", "Mg", "Mg", "Mg", "Mg", "Mg", "Mg", "Mg", "Mg", "Mg", "Mg", "Mg", "Mg", "Mg", "Mg", "Mg", "Mg", "Mg", "Mg", "Mg", "Mg", "Mg", "Mg", "Mg", "Mg", "Mg", "Mg", "Mg", "Mg", "Mg", "Mg", "Mg", "Mg", "Mg", "Mg", "Mg", "Mg", "Mg", "Mg", "Mg", "Mg", "Mg", "Mg", "Mg", "Mg", "Mg", "Mg", "Mg", "Mg", "Mg", "Mg", "Mg", "Mg", "Mg"], "positions_angstrom": [[4.795, 21.101, 13.375], [4.867, 3.86, 13.38], [4.723, 9.657, 13.422], [4.686, 15.392, 13.397], [1.069, 19.294, 13.373], [1.056, 1.872, 13.42], [0.92, 7.67, 13.392], [0.968, 13.558, 13.393], [1.986, 22.162, 13.381], [1.856, 4.88, 13.364], [1.788, 10.563, 13.429], [1.896, 16.337, 13.396], [3.854, 18.338, 13.393], [3.97, 1.0, 13.417], [3.924, 6.65, 13.37], [3.813, 12.472, 13.396], [2.905, 20.223, 12.116], [2.914, 2.897, 12.284], [2.86, 8.649, 12.301], [2.867, 14.432, 12.157], [0.032, 23.087, 12.243], [0.002, 5.772, 12.085], [-0.03, 11.562, 12.237], [-0.007, 17.332, 12.307], [1.918, 18.274, 10.975], [1.941, 0.969, 10.986], [1.938, 6.75, 10.98], [1.91, 12.501, 10.993], [4.834, 19.24, 10.977], [4.822, 1.923, 10.985], [4.798, 7.721, 10.98], [4.808, 13.473, 10.992], [3.867, 22.156, 10.981], [3.838, 4.799, 10.978], [3.83, 10.58, 10.993], [3.853, 16.375, 10.98], [0.963, 21.183, 10.982], [0.977, 3.827, 10.976], [0.954, 9.624, 10.99], [0.94, 15.412, 10.984], [0.013, 0.004, 9.802], [0.0, 5.775, 9.897], [-0.013, 11.548, 9.82], [-0.001, 17.325, 9.766], [2.896, 20.215, 9.878], [2.897, 2.883, 9.777], [2.879, 8.667, 9.776], [2.877, 14.437, 9.866], [4.812, 21.176, 8.572], [4.812, 3.85, 8.572], [4.812, 9.626, 8.572], [4.812, 15.401, 8.572], [0.963, 19.25, 8.572], [0.963, 1.925, 8.572], [0.963, 7.7, 8.572], [0.963, 13.475, 8.572], [1.925, 22.138, 8.572], [1.925, 4.812, 8.572], [1.925, 10.588, 8.572], [1.925, 16.363, 8.572], [3.85, 18.288, 8.572], [3.85, 0.963, 8.572], [3.85, 6.738, 8.572], [3.85, 12.513, 8.572], [2.888, 20.214, 7.351], [2.888, 2.888, 7.351], [2.888, 8.663, 7.351], [2.888, 14.438, 7.351], [5.775, -0.0, 7.35], [5.775, 5.775, 7.35], [5.775, 11.55, 7.35], [5.775, 17.325, 7.35], [1.92, 18.293, 6.147], [1.92, 0.968, 6.147], [1.92, 6.743, 6.147], [1.92, 12.518, 6.147], [4.807, 19.246, 6.148], [4.807, 1.92, 6.148], [4.807, 7.695, 6.148], [4.807, 13.47, 6.148], [3.855, 22.133, 6.148], [3.855, 4.808, 6.148], [3.855, 10.583, 6.148], [3.855, 16.358, 6.148], [0.967, 21.18, 6.148], [0.967, 3.854, 6.148], [0.967, 9.63, 6.148], [0.967, 15.405, 6.148], [5.775, 23.1, 5.5], [5.775, 5.774, 5.5], [5.775, 11.55, 5.5], [5.775, 17.325, 5.5], [2.887, 20.213, 5.5], [2.887, 2.888, 5.5], [2.887, 8.663, 5.5], [2.887, 14.438, 5.5], [5.653, 2.5, 16.029], [8.467, 0.694, 16.031], [5.8, 5.767, 15.856], [8.743, 4.015, 15.957], [5.908, 8.986, 16.029], [8.598, 7.477, 15.976], [5.873, 12.179, 15.916], [8.892, 10.804, 16.033], [6.005, 15.498, 16.015], [8.783, 14.061, 15.889], [5.591, 19.005, 16.007], [8.71, 17.274, 16.02], [5.734, 22.41, 15.902], [8.598, 20.476, 15.865], [6.79, 4.101, 18.501], [9.623, 2.403, 18.543], [6.8, 7.349, 18.533], [9.699, 5.727, 18.483], [6.857, 10.658, 18.524], [9.718, 9.039, 18.531], [6.88, 13.93, 18.511], [9.766, 12.383, 18.519], [6.782, 17.298, 18.52], [9.725, 15.64, 18.512], [6.771, 20.626, 18.481], [9.63, 18.941, 18.545], [6.721, 0.804, 18.552], [9.654, 22.195, 18.491], [5.817, 2.431, 21.102], [8.705, 0.781, 21.102], [5.817, 5.731, 21.102], [8.705, 4.081, 21.102], [5.817, 9.031, 21.102], [8.705, 7.381, 21.102], [5.817, 12.331, 21.102], [8.705, 10.681, 21.102], [5.817, 15.631, 21.102], [8.705, 13.981, 21.102], [5.817, 18.932, 21.102], [8.705, 17.282, 21.102], [5.817, 22.232, 21.102], [8.705, 20.582, 21.102], [6.78, 4.081, 23.665], [9.667, 2.431, 23.665], [6.78, 7.381, 23.665], [9.667, 5.731, 23.665], [6.78, 10.681, 23.665], [9.667, 9.031, 23.665], [6.78, 13.981, 23.665], [9.667, 12.331, 23.665], [6.78, 17.282, 23.665], [9.667, 15.631, 23.665], [6.78, 20.582, 23.665], [9.667, 18.932, 23.665], [6.78, 0.781, 23.665], [9.667, 22.232, 23.665]]}, "work_of_adhesion_is_capped": "The calculated work to part is larger than the metal's own work of cohesion, so the work of adhesion is the latter. The work to part is the interface's, and a margin of under about 0.1 J/m² doesn't settle which would break first.", "run_times": ["search of a film's placings with PET-MAD (152 atoms): 112 s on 16 vCPUs (AMD EPYC).", "r²SCAN+rVV10 relaxation of a slab, 5 runs (56 to 152 atoms): 54 to 472 s each on 16 vCPUs (AMD EPYC, Intel Xeon)."]}